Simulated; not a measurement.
{"formula": "Sr2YbMoO6", "space_group": "P2_1/c", "property": "core-level shift in X-ray photoemission", "of": {"line": "Mo 3d", "reference": "molybdenum, in space group 229"}, "method": {"name": "r²SCAN without a U or spin–orbit coupling, with a core electron taken out of one atom in a supercell of 40 atoms, and the valence electrons relaxed (ΔSCF). Our own script subtracts the reference crystal's result", "program": "VASP 6.6.1", "known_error": "Our only tests on magnets were ten lines of Fe, Co, Ni, NiO, Co₃Sn₂S₂, CuBi₂O₄ and VN (to which r²SCAN gives moments), of which divalent Cu's lay 1.5 eV below the measured one, and the others from 0.7 below to 0.4 above, while in ionic oxides without moments most lines were about 1 eV too high."}, "notes": ["A positive shift is a higher binding energy than the reference's. The initial-state part is from the level's depth in the ground state, and the screening part is positive where the hole is screened less well than in the reference. Satellites, vibrations and surfaces are left out.", "The level's depth is from the crystal's own cell, and the screening part from two runs of the supercell with the same settings, with the hole and without. There the hole's atom is a species of its own, and the others may have softer PAW files.", "The reference was calculated at its measured structure.", "The remaining notes are on the crystal's structure and ground state.", "r²SCAN binds trivalent Yb too weakly, by about 0.6 eV for each Yb atom beyond its usual error, and divalent YbCl₂ by 0.4, in our tests against measurement. It also puts Yb's filled 4f levels too high, which narrows the gap of a compound of divalent Yb or closes it.", "Beside the open 4f shell of trivalent Ce, Eu or Yb, the gap in r²SCAN+U usually opens at the 4f levels, and was 4 to 8 times too narrow in our tests on five oxides.", "r²SCAN+U can choose the wrong magnetic order, or give one to a crystal that really has none."], "caution": "Some of these results are doubtful; see the notes after them.", "values": {"binding_energy_shift_eV": null, "counted_from": "the Fermi level", "reference_counted_from": "the Fermi level"}, "structure": {"cell": {"a": 5.761, "b": 5.788, "c": 9.974, "beta": 124.74}, "sites": [["Sr", "4e", 0.2569, 0.0343, 0.752], ["Yb", "2a", 0, 0, 0], ["Mo", "2d", 0.5, 0, 0.5], ["O", "4e", 0.1894, 0.0174, 0.2632], ["O", "4e", 0.2681, 0.694, 0.0354], ["O", "4e", 0.3421, 0.2229, 0.0401]], "relaxed_in": "r²SCAN+U (U = 2.7 eV on Mo)", "starting_structure": "a calculated one from the Open Quantum Materials Database"}, "ground_state": {"method": "r²SCAN+U", "program": "our DFT code", "energy_above_hull_meV_per_atom": 0, "magnetic_order": "ferrimagnetic"}, "notes_on_the_results": {"notes": ["Without any hole, VASP's electrons ended with other moments or a much narrower gap, and so not in the crystal's own state. These numbers are that other state's, and aren't counted as this crystal's values.", "These are the figures that aren't counted. Mo: 231.41 eV, which is 3.51 higher than in molybdenum: +2.68 from the level's depth in the ground state, and +0.82 from the screening of the hole.", "The spins were started in the crystal's ferrimagnetic order, but without its U. The reference, molybdenum, is calculated with no moments allowed, so any shift includes what the moments themselves do. The calculated moment on Mo, if it is real, would split the line into a multiplet. That is left out, since the level is averaged over both spins, so a spectrum's tallest peak may lie elsewhere.", "With Yb's 4f electrons held in the core, the supercell has too few states at the Fermi level to take the hole's electron, so it is left charged, with no correction for that. The energies may be too low by up to about 1 eV.", "Its ground state has a gap, but any that it has in VASP's r²SCAN is too narrow to be told from none on this mesh, so it is treated as a metal.", "The f states of Yb are treated as ordinary bands, without spin–orbit coupling or a correction for their correlation. If they lie at the Fermi level, both the hole's screening and the energy, which is counted from there, are less sure than usual. This treatment puts Yb's 4f level so high that some semiconductors with Yb come out as metals. For the hole's screening alone, Yb is taken as divalent, with its 4f electrons held in the core.", "The remaining notes are on the crystal's structure and ground state.", "A further run with spin–orbit coupling ended with markedly other moments than the ground state's, which may or may not be the coupling's doing."]}, "run_times": {"this_property": ["VASP, r²SCAN ground state with its core levels, 2 runs: 26 s (1 atom, 24×24×24 k-mesh) and 6.1 h (20 atoms, 192 k-points, spin-polarised) on 16 vCPUs (AMD EPYC).", "VASP, r²SCAN ΔSCF core-level binding energy from a ground state and a core-hole run, 3 runs: from 4.3 min (27 atoms, 4×4×4 k-mesh) to 27 min (40 atoms, 45 k-points, spin-polarised) on 16 vCPUs (AMD EPYC), summing to 50 min.", "Together these used 110 vCPU-hours.", "Its runs, timed or not, include those on its reference."]}}